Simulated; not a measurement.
{"formula": "SrNbF6", "space_group": "R-3m", "property": "electric field gradients and quadrupole couplings", "method": {"name": "r²SCAN", "program": "dft", "known_error": "In our tests on 74 crystals, none a known magnet or with a U, 83 quadrupole couplings lay typically 10% from the measured ones, but small ones can be far off, and in four salts with nearly degenerate d orbitals Fe's Mössbauer splittings were mostly 1.6 to 3 times too large."}, "notes": ["The gradients are for atoms at rest. Vzz is the tensor's principal value of largest size. A coupling is the size of eQVzz/h, for the isotope's tabulated quadrupole moment Q (Stone, IAEA, INDC(NDS)-0833, 2021).", "The gradients are those of the magnetic state, whose order, uneven filling of the orbitals or slight distortion can give a site a gradient or an asymmetry that the structure's symmetry forbids. Where it makes a site's atoms differ, the largest is given. An NQR line leaves out the hyperfine field of that order, which would split it.", "The remaining notes are on the crystal's structure and ground state.", "r²SCAN can choose the wrong magnetic order, or give one to a crystal that really has none."], "caution": "The crystal's structure or ground state is in some doubt; see the notes after the results.", "values": {"sites": {"Sr": {"Vzz_1e21_V_per_m2": 0.58, "asymmetry": 0.0, "isotope": "87Sr", "quadrupole_coupling_size_MHz": 4.28, "highest_NQR_line_MHz": 0.713}, "Nb": {"Vzz_1e21_V_per_m2": -13.7, "asymmetry": 0.0, "Vzz_axis": "along c", "isotope": "93Nb", "quadrupole_coupling_size_MHz": 106, "highest_NQR_line_MHz": 17.6}, "F": {"Vzz_1e21_V_per_m2": 5.8, "asymmetry": 0.47}}}, "structure": {"cell": {"a": 6.337, "c": 14.621}, "sites": [["Sr", "3a", 0, 0, 0], ["Nb", "3b", 0, 0, 0.5], ["F", "18h", 0.1524, 0.8476, 0.5728]], "relaxed_in": "r²SCAN", "starting_structure": "a calculated one, made by putting other elements into a structure from the Materials Project or the Crystallography Open Database and relaxing it with the learned potential PET-OMat"}, "ground_state": {"method": "r²SCAN", "program": "dft", "energy_above_hull_meV_per_atom": 62, "magnetic_order": "ferromagnetic", "kind_of_order_is_decided_in_this_method": false}, "notes_on_the_results": {"notes": ["By Löwdin's projections, Nb's d orbitals hold 2.85 electrons, and dxy + dx²−y² − (dxz + dyz)/2 − dz² is −0.66, with z along the axis of Vzz. These counts move charge from anions to cations, so they compare only between sites with like neighbours, and to about 0.03 electron. A positive imbalance makes Vzz more positive, but uneven p orbitals, which aren't counted, often outweigh it.", "The remaining notes are on the crystal's structure and ground state.", "The crystal's relaxation began in space group R-3 with 8 atoms in the primitive cell, and ended within 0.03 Å of the higher symmetry of space group R-3m.", "The magnetic order is undecided, since the lowest states are too close to rank with confidence.", "The gap depends on the order: in r²SCAN and on the same k-points, another state, with opposed spins and no net moment, has a gap that is 0.07 eV wider.", "Without a U, the gap in r²SCAN of a compound with moments on an open d shell can be several times too narrow."]}, "run_times": {"this_property": ["r²SCAN single point with electric field gradients (8 atoms, 6×6×6 k-mesh, spin-polarised): 18 s on 4 vCPUs (AMD EPYC).", "r²SCAN single point (8 atoms, 6×6×6 k-mesh, spin-polarised): 21 s on 4 vCPUs (AMD EPYC).", "Together these used 2.6 vCPU-minutes."]}}